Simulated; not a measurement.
{"formula": "ZnF6", "space_group": "P-1", "property": "electric field gradients and quadrupole couplings", "method": {"name": "r²SCAN+rVV10", "program": "dft", "known_error": "In our tests on 74 crystals, 83 quadrupole couplings of various elements lay typically 10% from the measured ones, and within 25% four times in five, though small ones can be far off."}, "notes": ["The gradients are for atoms at rest. Vzz is the tensor's principal value of largest size. A coupling is the size of eQVzz/h, for the isotope's tabulated quadrupole moment Q (Stone, IAEA, INDC(NDS)-0833, 2021). A site's number counts its element's sites in the structure's order.", "The remaining notes are on the crystal's structure and ground state.", "The gap of a halide in r²SCAN+rVV10 is typically 25 to 35% too narrow, by our tests."], "structure": {"cell": {"a": 2.973, "b": 5.263, "c": 5.684, "alpha": 98.42, "beta": 95.73, "gamma": 88.01}, "sites": [["Zn", "1a", 0, 0, 0], ["F", "2i", 0.0073, 0.6518, 0.2012], ["F", "2i", 0.2021, 0.7259, 0.4423], ["F", "2i", 0.4742, 0.839, 0.812]], "relaxed_in": "r²SCAN+rVV10", "starting_structure": "a calculated one from the Alexandria database"}, "values": {"sites": {"Zn": {"Vzz_1e21_V_per_m2": 11.9, "asymmetry": 0.28, "Vzz_axis": "at 90° to its shortest bond (to F)", "isotope": "67Zn", "quadrupole_coupling_size_MHz": 35.2, "highest_NQR_line_MHz": 10.4}, "F1": {"Vzz_1e21_V_per_m2": 54.1, "asymmetry": 0.09}, "F2": {"Vzz_1e21_V_per_m2": 65.5, "asymmetry": 0.0}, "F3": {"Vzz_1e21_V_per_m2": -7.39, "asymmetry": 0.42}}}, "ground_state": {"method": "r²SCAN+rVV10", "program": "dft", "energy_above_hull_meV_per_atom": 125, "magnetic_order": "none"}, "run_times": {"this_property": ["r²SCAN+rVV10 single point with electric field gradients (7 atoms, 448 k-points): 8 s on 16 vCPUs (AMD EPYC)."]}}